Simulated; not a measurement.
{"formula": "Fe(SO4)(OH)", "space_group": "C2/c", "property": "altermagnetism and spin splitting", "method": {"name": "r²SCAN+U (U = 2.5 eV on Fe)", "program": "dft", "known_error": "Its classing of a given order agreed with a second analysis for all 137 antiferromagnets in our tests, so it is as sure as the calculated order and structure."}, "notes": ["The remaining notes are on the crystal's structure and ground state.", "In our tests on oxides, the gap in r²SCAN with a U missed measured ones by 0.5 eV on average, and was about as often too wide as too narrow.", "r²SCAN+U can choose the wrong magnetic order, or give one to a crystal that really has none."], "values": {"is_altermagnet": false, "largest_spin_moment_within_a_sphere_μB": 4.03, "best_other_order_less_best_altermagnet_meV_per_magnetic_atom": -1.9}, "measured": ["Measured on FeOHSO4 (Pnma): ordered moment 4.55 μB (for Fe, 4.2 K, neutron powder diffraction)."], "structure": {"cell": {"a": 7.431, "b": 7.178, "c": 7.372, "beta": 119.78}, "sites": [["Fe", "4a", 0, 0, 0], ["H", "4e", 0, 0.2289, 0.25], ["S", "4e", 0, 0.6166, 0.25], ["O", "4e", 0, 0.0938, 0.25], ["O", "8f", 0.0026, 0.2657, 0.9159], ["O", "8f", 0.1818, 0.4929, 0.3398]], "relaxed_in": "r²SCAN+U (U = 2.5 eV on Fe)", "starting_structure": "a calculated one from the Open Quantum Materials Database"}, "ground_state": {"method": "r²SCAN+U", "program": "dft", "energy_above_hull_meV_per_atom": 0, "magnetic_order": "antiferromagnetic"}, "notes_on_the_results": {"notes": ["In the calculated order, spins are opposed in all of the Fe–Fe pairs at 3.69 Å and in half at 5.16 Å. The real crystal's pattern can be another.", "It isn't an altermagnet, since a translation takes one spin's atoms to the other's, which makes the two spins' bands the same at every k-point. Of the orders that were searched, the best altermagnet lies 1.9 meV per Fe higher. That compares the best order of each sort on the structure and k-points of the search's rougher runs, and so leaves out what each gains by relaxing. The two oppose about the same shares of the near pairs of spins, so a list of orders by those shares may show them as one."]}}